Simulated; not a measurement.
{"formula": "NaLi2Ba3H9", "space_group": "P-3m1", "property": "refractive index and optical absorption", "method": {"name": "r²SCAN by independent particles, moved to HSE06's gap, without excitons, local fields, phonons or spin–orbit coupling", "program": "dft", "known_error": "In our tests on 54 crystals with direct gaps over 1.2 eV, it missed the refractive index measured below the gap by 3% on average, while Abbe numbers were about a quarter too high, and absorption near the edge was often only half the measured."}, "notes": ["The onsets share the error of HSE06's gap. In our tests on 150 semiconductors to which it gave 1 to 4 eV, HSE06 missed the measured gap by 0.3 eV on average, and was up to about 1 eV too narrow in ionic ones.", "The remaining notes are on the crystal's structure and ground state.", "The gap in r²SCAN is typically 20 to 30% too narrow, by our tests."], "structure": {"cell": {"a": 5.757, "c": 7.065}, "sites": [["Na", "1a", 0, 0, 0], ["Li", "2d", "1/3", "2/3", 0.334], ["Ba", "1b", 0, 0, 0.5], ["Ba", "2d", "1/3", "2/3", 0.8263], ["H", "3f", 0.5, 0, 0.5], ["H", "6i", 0.1746, 0.8254, 0.1782]], "relaxed_in": "r²SCAN", "starting_structure": "a calculated one from the Alexandria database"}, "values": {"refractive_index_at_long_wavelengths": 2.02, "electronic_permittivity": 4.1, "refractive_index_at_589_nm": 2.11, "birefringence_at_long_wavelengths": 0.002, "birefringence_at_589_nm": 0.002, "abbe_number": 16, "onset_of_direct_absorption_at_1_per_μm_eV": 3.65, "onset_above_band_gap_eV": 0.47, "onset_of_direct_absorption_at_10_per_μm_eV": 4.37, "direct_absorption_at_589_nm_per_μm": 0, "efficiency_of_an_ideal_solar_cell_0.5_μm_thick_by_direct_absorption_percent": 0.6}, "ground_state": {"method": "r²SCAN", "program": "dft", "energy_above_hull_meV_per_atom": 9, "magnetic_order": "none"}, "notes_on_the_results": {"notes": ["Every transition is moved up by 0.49 eV, which makes the least direct gap 3.64 eV, as in HSE06. The band gap in HSE06 is 3.18 eV, and without phonons nothing is absorbed between the two.", "The transition across r²SCAN's least direct gap, at L, is allowed: its Kane energy 2|p|²/m is 2.28 eV, as a mean over polarisations.", "Up to 11 eV, the mean ε₂, smoothed by 0.1 eV, has peaks of 7.5 at 5.7 eV and 6.4 at 7.0 eV.", "Sunlight (AM1.5G) offers 1.1 mA/cm² above the band gap of 3.18 eV, of which a film 500 nm thick on a mirror, with no reflection at its front, absorbs 0.2 by direct transitions. With only the radiative loss of a perfect absorber with that gap, a film's efficiency would be 0.6%. With so indirect a gap a real film also absorbs with a phonon's help, as silicon does, and could be far more efficient."]}, "run_times": {"this_property": ["HSE06 single point (15 atoms, 4×4×4 k-mesh): 12 s on 16 vCPUs (Intel Xeon).", "r²SCAN single point with independent-particle optics (15 atoms, 100 k-points, 87 bands, k·p interpolation between the k-points): 46 s on 4 vCPUs (Intel Xeon).", "r²SCAN single point with independent-particle optics (15 atoms, 100 k-points, 1 k-point for the optics, 39 empty bands): 13 s on 4 vCPUs (Intel Xeon).", "Together these used 7.1 vCPU-minutes."]}}